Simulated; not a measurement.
{"formula": "BaPtS2", "space_group": "Cmcm", "property": "band gap", "method": {"name": "HSE06, without phonons or spin–orbit coupling, but for the values that name the coupling", "program": "dft", "known_error": "In our tests on nine compounds of Pd, Pt or Ir without moments, none an oxide, fluoride or chloride, HSE06 missed the measured gap by 0.3 eV on average, either way."}, "notes": ["The change that spin–orbit coupling makes to the gap is from HSE06 made self-consistent with it."], "values": {"band_gap_eV": 0.9, "gap_type": "direct", "valence_top_at": "Γ", "conduction_bottom_at": "Γ", "least_direct_gap_eV": 0.9, "band_gap_with_spin_orbit_eV": 0.92, "least_direct_gap_with_spin_orbit_eV": 0.92}, "structure": {"cell": {"a": 6.713, "b": 10.636, "c": 5.701}, "sites": [["Ba", "4c", 0, 0.3483, 0.25], ["Pt", "4a", 0, 0, 0], ["S", "8g", 0.238, 0.095, 0.25]], "relaxed_in": "r²SCAN+rVV10", "starting_structure": "a calculated one from the Alexandria database"}, "ground_state": {"method": "r²SCAN+rVV10", "program": "dft", "energy_above_hull_meV_per_atom": 77, "band_gap_eV": 0.17, "band_gap_with_spin_orbit_eV": 0.21, "magnetic_order": "none"}, "notes_on_the_results": {"notes": ["The coupling changes the ground state's gap by at most a third, and on average narrows its direct gaps by under a third of the least one, so the bands are taken not to be inverted by it."]}, "run_times": {"this_property": ["HSE06 single point with band energies, 4 runs (8 atoms): from 16 s (75 k-points, bands at 3 k-points) to 22 s (105 k-points, bands at 5 k-points) on 16 vCPUs (AMD EPYC), summing to 76 s.", "HSE06 single point, 2 runs (8 atoms): 12 s (75 k-points) and 14 s (105 k-points) on 16 vCPUs (AMD EPYC).", "HSE06+SOC single point with band energies, 2 runs (8 atoms, 75 k-points): 86 s (bands at 1 k-point) and 2.1 min (bands at 5 k-points) on 16 vCPUs (AMD EPYC).", "Together these used 83 vCPU-minutes."]}}